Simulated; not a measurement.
{"formula": "TbNiAl2", "space_group": "Cmcm", "property": "plasma frequency and Fermi velocity", "method": {"name": "r²SCAN", "program": "Our DFT code and BoltzTraP2 26.3.1", "known_error": "In our tests on 28 metals, its plasma frequencies missed the measured ones by 13% in the median and were mostly too high, most of all in the magnets Fe and FeSn, at 1.7 and 2.6 times the measured."}, "notes": ["BoltzTraP2 interpolated the bands from 630 irreducible k-points. The sums over the Fermi surface are at 300 K, without spin–orbit coupling. The plasma frequency is Drude's, unscreened. All electrons are taken to have one mean free path λ, which isn't calculated. Correlations that make electrons heavier are left out.", "The remaining notes are on the crystal's structure and ground state.", "Tb is calculated as trivalent, with its 4f electrons held in the core, so their moment and levels are left out. Its PAW file is pslibrary's, regenerated with an added f projector that was set by agreement with VASP."], "structure": {"cell": {"a": 4.027, "b": 10.322, "c": 6.843}, "sites": [["Tb", "4c", 0, 0.0588, 0.25], ["Ni", "4c", 0, 0.7839, 0.25], ["Al", "8f", 0, 0.3378, 0.0554]], "relaxed_in": "r²SCAN", "starting_structure": "a calculated one from the Materials Project"}, "values": {"plasma_frequency_eV": 3.92, "rms_fermi_velocity_1e5_m_per_s": 5.15, "resistivity_times_mean_free_path_1e-16_ohm_m2": 17.5, "lowest_plasma_frequency_eV": 3.14, "highest_plasma_frequency_eV": 4.7, "resistivity_times_mean_free_path_along_best_axis_1e-16_ohm_m2": 12.2, "resistivity_times_mean_free_path_along_worst_axis_1e-16_ohm_m2": 25.6}, "ground_state": {"method": "r²SCAN", "program": "our DFT code", "energy_above_hull_meV_per_atom": 0, "magnetic_order_without_4f_moments": "none"}, "notes_on_the_results": {"notes": ["The plasma frequency is 4.70 eV along a, 3.77 along b and 3.14 along c, with a root mean square of 3.92. On their own k-mesh, these sums have 0.39 states per eV and atom at the Fermi level.", "The resistivity times λ is 12.2 × 10⁻¹⁶ Ω m² along a, 19.8 along b and 25.6 along c, with a harmonic mean of 17.5."]}, "run_times": {"this_property": ["Our DFT code, r²SCAN single point with band energies (8 atoms, 320 k-points, bands at 102 k-points): 18 s on 4 vCPUs (AMD EPYC).", "Our DFT code, r²SCAN single point with band energies, 4 runs (8 atoms, 320 k-points): from 8 s (bands at 320 k-points) to 12 s (bands at 264 k-points) on 16 vCPUs (AMD EPYC), summing to 39 s.", "BoltzTraP2, band interpolation and Boltzmann transport, 3 runs (8 atoms, 4 bands): from 6 s (102 irreducible k-points) to 8 s (264 irreducible k-points) on 4 vCPUs (AMD EPYC), summing to 20 s.", "Together these used 13 vCPU-minutes."]}}